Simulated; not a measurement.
{"formula": "Mg2P2O7", "space_group": "C2/m", "property": "point defect", "of": {"defect": "Cu on Mg's site"}, "method": {"name": "r²SCAN supercell at one k-point, searched from several starting structures in PBEsol, corrected for its size, and set against HSE06's band edges", "program": "VASP 6.6.1, with our DFT code for the band edges and the permittivity, our DFT code for the search for higher spins, and pydefect 0.10.1 for the correction", "known_error": "Twenty-nine levels of Ti to Cu, nearly all in tetrahedral semiconductors, were 0.2 eV from measured ones on average, but both in gaps of over 3.5 eV were 0.8 too high; formation energies were 0.5 eV off for Schottky and Frenkel pairs, nearly all in halides, and a like calculation of neutral oxygen vacancies was 0.8 eV off."}, "notes": ["Charges from +1 to −3 were calculated, in a supercell of 88 atoms whose images lie 9.8 Å apart. There, at one mean-value k-point, away from Γ, VASP relaxed 16 defect structures with PBEsol, and then, with r²SCAN, the best at each charge that the defect held. A relaxation stops, often at its first step in the second functional, once it is predicted to gain under 4 meV more in the first or 8 meV in the second, and that gain is counted. One that runs out of steps may have up to 50 meV left. The size correction (after Kumagai and Oba) uses a static permittivity of 6.1 to 11.6 by axis.", "Where Cu has a partly filled d or f shell, its levels are less sure, since r²SCAN misplaces such a shell.", "The remaining notes are on the crystal's structure and ground state.", "The gap in r²SCAN is typically 20 to 30% too narrow, by our tests."], "caution": "Some of these results are doubtful; see the notes after them.", "values": {"host_band_gap_eV": 7.5, "stable_charges": null, "transition_levels": [{"charges": "+1/0", "above_valence_band_eV": null, "below_conduction_band_eV": null}, {"charges": "0/-1", "above_valence_band_eV": 4.08, "below_conduction_band_eV": 3.42}], "formation_energy_with_fermi_level_at_valence_band_top_eV": {"+1": null, "0": 0.31, "-1": 4.38}, "formation_energy_with_fermi_level_in_mid_gap_eV": 0.31, "growth_for_these_energies": {"favours_the_defect": "most", "chemical_potentials_from_elements_at_0_K_eV": {"Cu": -0.45, "Mg": -5.57}, "in_equilibrium_with": ["solid CuMgP₂O₇ from the Materials Project"]}, "unpaired_electrons": {"+1": 2, "0": 1, "-1": 0}, "capture_of_a_carrier": {"charge_before": -1, "captures": "hole", "zero_phonon_line_eV": 4.08, "relaxation_energy_eV": 1.24, "mean_phonon_energy_meV": 77, "huang_rhys_factor": 16.0, "classical_barrier_to_nonradiative_capture_eV": 1.63, "emission_peak_if_radiative_eV": 2.84, "emission_width_at_300_K_eV": 0.77}}, "structure": {"cell": {"a": 6.462, "b": 8.288, "c": 4.507, "beta": 103.66}, "sites": [["Mg", "4g", 0, 0.3121, 0], ["P", "4i", 0.2198, 0, 0.4065], ["O", "2c", 0, 0, 0.5], ["O", "4i", 0.3811, 0, 0.7131], ["O", "8j", 0.2264, 0.1524, 0.2203]], "relaxed_in": "r²SCAN", "starting_structure": "a calculated one from the Materials Project"}, "ground_state": {"method": "r²SCAN", "program": "our DFT code", "energy_above_hull_meV_per_atom": 0, "magnetic_order": "none"}, "notes_on_the_results": {"notes": ["Aligned by the mean electrostatic potential, HSE06's valence-band top lies 0.88 eV below r²SCAN's, and its conduction-band bottom 0.31 eV above r²SCAN's, whose gap is 6.31 eV with the supercell's settings. Unless it is said below, a deep level stays put while those edges move, so its depth changes by that edge's shift.", "At a charge of −1, it has 4 O at 2.07 to 2.19 Å, where Mg had 6 O at 2.05 to 2.24 Å (of which 2 O are now 2.71 to 2.76 Å away). At a charge of 0, with one unpaired electron and 74% of the atoms' spin on one Cu, it has 4 O at 1.97 to 2.01 Å, where Mg had 6 O at 2.05 to 2.24 Å (of which 2 O are now 2.55 Å away). At a charge of +1, with two unpaired electrons and 52% of the atoms' spin on one Cu, it has 6 O at 2.00 to 2.13 Å, where Mg had 6 O at 2.05 to 2.24 Å.", "Where a closed shell's last filled and first empty orbitals lay close in energy and were at least partly localised, our DFT code relaxed it in r²SCAN both without spin and as a triplet. For the charge of +1, where they lay 0.31 eV apart, the triplet was then relaxed in VASP too, and there it lies 0.29 eV lower than the closed shell, and so takes its place. No state with opposed spins and no net moment was sought.", "At a charge of −1 the defect can capture a hole from the valence-band top, which frees 4.08 eV. The atoms then move, by 2.7 amu^½ Å in mass-weighted distance, and give 1.24 eV to phonons, so the emission peaks at 2.84 eV. Of that relaxation, 0.50 eV is the correction for the cell's size, mostly for the ions' polarisation beyond it. The motion and its forces are only those within the cell. By the forces that set off that motion, the phonons' mean energy is 77 meV, and so the Huang–Rhys factor is 16. That makes the band 0.73 eV wide at half its height in the cold, and 0.77 eV at 300 K. The two states' parabolas cross 1.6 eV up, which is the classical barrier to capture without light. Any error in HSE06's gap passes into these energies. Stiff modes rule the phonons' mean energy, so the Huang–Rhys factor is a lower bound. This isn't the light of a transition within Cu's own d or f shells, which wasn't calculated. The hole is taken from its band's edge, though by this method it first traps itself in this crystal, by 0.99 eV, which would lower the zero-phonon line by as much. In our tests in GaN, this method's emission peaks were 0.15 to 0.9 eV too low.", "This method gives each carrier all of its band edge's move from r²SCAN to HSE06, or none of it, though a carrier may really take a part. Carriers that several atoms near the defect share are given none, which may leave the calculated state too low at a charge of +1. So the energy at a charge of +1 turns on that, and isn't settled. That leaves the list of stable charges and the level (+1/0) unsettled.", "These numbers aren't settled, and are only for information. The charges that came out stable are +1, 0 and −1. With the Fermi level at the valence-band top, the formation energy came out at −0.68 eV at a charge of +1. Counted from the valence-band top, the runs put the level (+1/0) at 0.98 eV.", "O₂ is taken as no richer than at 1000 K and 1 bar, and all else is at 0 K. With the Fermi level less than 3.11 eV below the conduction-band bottom its energy is below zero, so it would form until it had pushed the Fermi level back.", "By this method, the last hole at a charge of +1 is bound hardly more deeply, if at all, than one that traps itself in the perfect crystal, which gains 0.99 eV with its self-interaction avoided. So it may belong or pass to the host, and that charge may not be stable. Each charge's spin was chosen at a k-point that splits degenerate levels, and in PBEsol unless another came close there or a triplet was run as above, so a higher one may be the true one. Only the nearest neighbours are listed, so longer bonds may be left out. HSE06 often makes so wide a gap too narrow, by a few tenths of an eV or, in the widest, by over 2 eV, so levels may lie further from one edge or both than is given, and one just inside the true gap may be missed. The edges' error also passes into the formation energies of charged states, and of those with a shallow or localised carrier.", "Another form of this crystal is 4 meV per atom lower, so this one may be unstable to a distortion that this supercell can't hold."]}, "run_times": {"this_property": ["Our DFT code, r²SCAN single point (11 atoms, 80 k-points): 5 s on 4 vCPUs (AMD EPYC).", "Our DFT code, HSE06 single point with band energies (11 atoms, 48 k-points, bands at 2 k-points): 16 s on 16 vCPUs (AMD EPYC).", "Our DFT code, r²SCAN single point with band energies (11 atoms, 192 k-points, bands at 4 k-points): 6 s on 4 vCPUs (AMD EPYC).", "Our DFT code, r²SCAN DFPT Γ-point phonons, permittivity and Born charges with their ground state (11 atoms, 80 k-points, further k-points of its own for the field's response): 13 s on 16 vCPUs (AMD EPYC).", "pydefect, finite-size charge corrections, 18 runs: 2 to 4 s each on 4 vCPUs (AMD EPYC), summing to 51 s.", "Our DFT code, r²SCAN relaxation of a supercell's atoms, to compare its spins, 2 runs (88 atoms, 1 k-point): 6.2 min (3 steps) and 17 min (spin-polarised, 11 steps) on 4 vCPUs (Intel Xeon).", "Its runs, timed or not, include those on the perfect crystal, and any on an element, but not those behind its hull of competing phases."]}}